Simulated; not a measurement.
{"formula": "LaYAl2", "space_group": "Fm-3m", "property": "relaxed structure and formation energy", "method": {"name": "r²SCAN", "program": "dft", "known_error": "On alloys and other crystals with few anions or none in our tests, it missed measured formation enthalpies by 0.05 eV per atom and volumes by 1.5% on average. Its competing phases and elements may have used any of our builds. Put on one zero, their energies agreed within 0.13 meV per atom in nine of ten, but about one magnetic run in fifty ended in another state."}, "notes": ["A learned potential took the relaxation's first steps, and DFT finished it. No distortion of lower symmetry was looked for, except any that an order of spins or orbitals brings, so the crystal may be unstable against one.", "The hull is built from a list of measured and predicted phases of these elements, in the same method. Most of those were relaxed by a learned potential and then loosely by DFT, which in a few left the potential's cell as it was.", "In our tests the cohesive energies of 22 transition metals missed by 0.4 eV per atom on average, and a compound carries its elements' errors in proportion.", "The states at the Fermi level are averaged over about 0.1 eV.", "The formation energy is relative to double hcp La, hcp Y (ferromagnetic in r²SCAN, unlike the real metal; the moments lower that metal by about 40 meV per Y atom) and fcc Al.", "Our list of phases has no other structure of this formula, so none was compared."], "values": {"formation_energy_eV_per_atom": -0.404, "energy_above_hull_meV_per_atom": 68, "cohesive_energy_eV_per_atom": 4.21, "band_gap_eV": 0.0, "states_at_fermi_level_per_eV_per_atom": 0.35, "unenhanced_sommerfeld_coefficient_mJ_per_K2_per_mol_of_atoms": 0.81, "density_g_per_cm3": 4.59, "volume_Å3_per_atom": 25.48, "magnetic_order": "none", "dimensions_of_bonding": 3, "is_polar": false, "nearest_neighbours_Å": {"La–Al": 3.21, "Y–Al": 3.21}, "neighbours": {"La": "8 Al at 3.21 Å and 6 Y at 3.71 Å", "Y": "8 Al at 3.21 Å and 6 La at 3.71 Å", "Al": "4 Y at 3.21 Å and 4 La at 3.21 Å"}, "shortest_distances_of_other_pairs_Å": {"Al–Al": 3.71}, "lowest_mixture_of_other_formulas": [{"formula": "LaAl", "space_group": "Cmcm", "share_of_atoms": 0.5, "formation_energy_eV_per_atom": -0.466, "structure_is_from": "the Materials Project"}, {"formula": "YAl", "space_group": "Pbcm", "share_of_atoms": 0.5, "formation_energy_eV_per_atom": -0.479, "structure_is_by_analogy": true}], "energy_above_that_mixture_meV_per_atom": 68}, "structure": {"cell": {"a": 7.415}, "sites": [["La", "4a", 0, 0, 0], ["Y", "4b", 0.5, 0.5, 0.5], ["Al", "8c", 0.25, 0.25, 0.25]], "relaxed_in": "r²SCAN", "before_relaxation": {"source": "a calculated one from the Alexandria database", "space_group": "Fm-3m", "cell": {"a": 7.411}, "sites": [["La", "4a", 0, 0, 0], ["Y", "4b", 0.5, 0.5, 0.5], ["Al", "8c", 0.25, 0.25, 0.25]]}}, "notes_on_the_results": {"notes": ["The relaxed crystal is itself among the listed phases, one built by analogy.", "No lower state came from starting with parallel or opposed spins."]}, "run_times": {"relaxation_and_ground_state": ["The learned potential PET-MAD, first guess at the structure, which DFT may not use (4 atoms): 8 s on 4 vCPUs (AMD EPYC).", "r²SCAN single point, 9 runs: from 7 s (4 atoms, 432 k-points, light settings) to 18 s (8 atoms, 256 k-points, spin-polarised, light settings) on 4 vCPUs (Intel Xeon), summing to 97 s.", "r²SCAN relaxation, 2 runs (4 atoms, 4 steps): 14 s (7×7×7 k-mesh) and 21 s (13×13×13 k-mesh) on 4 vCPUs (Intel Xeon).", "r²SCAN single point with band energies (4 atoms, 432 k-points, bands at 83 k-points): 9 s on 4 vCPUs (Intel Xeon).", "Together these used 9.9 vCPU-minutes."]}}